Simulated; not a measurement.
{"title": "The residual resistivity of NiAl (CsCl type) with Ge on sites of Al, 6.1 for each 100 of all its sites, which is 12% of its Al sites", "composition, at.%": {"Ni": 50.0, "Al": 43.9, "Ge": 6.1}, "the perfect crystal": "NiAl (CsCl type), Pm-3m (221)", "series": ["The residual resistivity of NiAl (CsCl type) with Ge on sites of Al", "The residual resistivity of NiAl (CsCl type) with defects, about 6 for each 100 of all the crystal's sites", "The residual resistivity of aluminides with Ge on sites of Al, about 6 for each 100 of all the crystal's sites"], "method": "The Kubo–Greenwood formula, summed by our own script on the levels and velocities of plane-wave PAW DFT in VASP 6.6.1, in r²SCAN, PBEsol and LDA, all on structures that PBEsol relaxed at 400 eV on 2×2×2 k-points. Each method has one self-consistent run on each cell, on 8 other inequivalent k-points, at 400 eV, with a Gaussian smearing of 0.1 eV and the PBE PAW datasets Al, Ni and Ge. These cells have no spin, since PBEsol, begun with parallel moments, had kept none over 0.15 μB by the end of its relaxation, though its iterations can lose weak ones. A periodic cell conducts perfectly by itself, so each one's conductivity, as a mean over directions, was summed with an added scattering rate η of 0.1 to 0.5 eV (a Lorentzian's half width), and fitted to 1/(ρ + aη) + cη. The result is the cells' mean ρ, and the extrapolation is our own. The atoms are at rest, so it leaves out phonons, as well as grain boundaries, surfaces, spin–orbit coupling and localisation beyond the cell.", "structures found by": "Three supercells of different shapes each had 106 Ni and 106 Al sites. In each, 13 random Al atoms were replaced by Ge. Each cell was shaken and relaxed on the learned potential PET-MAD, and PBEsol then relaxed its atoms and its cell. The disorder is frozen in, and wasn't annealed. We didn't calculate whether the crystal would hold so much, or would hold it in this form, so a real film may instead have other defects, clusters or a second phase.", "our tests": "We compared about 680 of our results with about 3 defects for each 100 sites, in PBEsol, with the dilute limit by another method and program, which they needn't match exactly. In hosts with ample carriers, about 530 defects with no spin gave a median of 0.99 times that limit, with four fifths between 0.78 and 1.22 times, and all between 0.3 and 2.5. Another 70 weak scatterers, whose limit is under 5 µΩ·cm, gave 0.8 to 2.3 times, and 34 that were run with spin 0.2 to 1.9. In semimetals and other hosts with few carriers, 46 gave 0.1 to 3.3 times. That leaves out the cases that we call unresolved and ten whose guests lay in another place, and no larger amount was compared. The functionals share these errors, so their spread is no bound on them.", "lab check": "This method narrowly passed its lab check on crystals. r²SCAN (or PBEsol, for three with moments) was off by a factor of 1.32 on average, where our limit for passing is 1.35, against the measured residual resistivities of 21 crystals with 2 to 26% of vacancies or solutes. It gave 0.6 to 1.3 times the measured value, but 3.5 times for one nitride whose perfect crystal is unstable. It put in the right order all ten pairs that differ only in amount, and whose measured values differ by over 20%. None had interstitials or exchanged atoms, and none was of NiAl, TiN, Ru, Mo, Rh or Ir.", "doubts": ["Some of these results are doubtful; see the notes after them."], "results": {"r²SCAN": {"the residual resistivity, in µΩ·cm": 3.5, "the same from each cell alone, µΩ·cm": [3.7, 3.4, 3.4], "the same from η of 0.2 to 0.6 eV, µΩ·cm": 3.8, "the same for the perfect crystal, which should give zero, µΩ·cm": 0.3, "states at the Fermi level, per eV and atom": 0.37, "the perfect crystal's states there": 0.38}, "PBEsol": {"the residual resistivity, in µΩ·cm": 3.4, "the same from each cell alone, µΩ·cm": [3.6, 3.5, 3.3], "the same from η of 0.2 to 0.6 eV, µΩ·cm": 3.8, "the same for the perfect crystal, which should give zero, µΩ·cm": 0.3, "states at the Fermi level, per eV and atom": 0.39, "the perfect crystal's states there": 0.39}, "LDA": {"the residual resistivity, in µΩ·cm": 3.5, "the same from each cell alone, µΩ·cm": [3.7, 3.6, 3.3], "the same from η of 0.2 to 0.6 eV, µΩ·cm": 3.9, "the same for the perfect crystal, which should give zero, µΩ·cm": 0.3, "states at the Fermi level, per eV and atom": 0.39, "the perfect crystal's states there": 0.39}}, "the methods' range, as % of their mean": 3, "the resistivity over the number of defects for each 100 of all the sites, µΩ·cm": {"r²SCAN": 0.57, "PBEsol": 0.55, "LDA": 0.57}, "each element's rough share of the states at the Fermi level within the atoms' spheres, in r²SCAN, %": {"Ni": 89, "Al": 8, "Ge": 3}, "the relaxed cells, in PBEsol": {"density, g/cm³": 6.44, "the perfect crystal's density, g/cm³": 6.1, "swelling over the perfect crystal with as many sites, % by volume (unsure by 0.5 points or more)": 0.8, "the largest principal strain of any cell against the perfect crystal, at equal volumes, % (unsure by up to 2 points)": 0.4, "rms move of the atoms from their sites, Å": 0.03, "shortest and typical distance from an atom of the first element to the nearest of the second, Å": {"Ge–Ge": [2.95, 3.68], "Ge–Al": [2.82, 2.86], "Ge–Ni": [2.4, 2.44], "Al–Al": [2.81, 2.84], "Al–Ni": [2.44, 2.47], "Ni–Ni": [2.65, 2.84]}}, "the first cell": {"vectors, Å": [[0.0, -11.508, 5.719], [2.856, -5.744, -11.418], [14.322, 2.879, 2.862]], "atoms, Å": [["Al", 4.29, -10.03, -7.14], ["Al", 4.32, -15.78, -4.26], ["Al", 4.26, -12.93, -4.24], ["Al", 4.29, -12.94, -1.4], ["Al", 4.29, -10.06, -4.27], ["Al", 4.29, -10.08, -1.42], ["Al", 4.32, -10.1, 1.44], ["Al", 4.29, -10.08, 4.3], ["Al", 4.29, -7.18, -7.11], ["Al", 4.29, -7.19, -4.28], ["Al", 4.29, -7.19, -1.44], ["Al", 4.29, -7.19, 4.28], ["Al", 4.3, -4.3, -7.13], ["Al", 4.27, -4.31, -4.28], ["Al", 4.3, -4.3, -1.45], ["Al", 7.15, -10.05, -7.11], ["Al", 4.27, -12.95, 1.44], ["Al", 4.29, -1.43, -1.44], ["Al", 4.33, -1.4, 1.43], ["Al", 7.16, -15.83, -4.28], ["Al", 7.16, -12.94, -1.41], ["Al", 7.15, -10.04, -4.27], ["Al", 7.12, -10.06, -1.41], ["Al", 7.17, -10.03, 1.44], ["Al", 7.14, -10.09, 4.3], ["Al", 7.16, -7.18, -7.13], ["Al", 7.15, -7.22, -4.27], ["Al", 7.15, -7.19, -1.42], ["Al", 7.19, -7.18, 1.4], ["Al", 10.05, -12.94, -4.24], ["Al", 7.15, -4.31, -7.16], ["Al", 7.15, -4.33, -1.39], ["Al", 7.19, -4.31, 1.44], ["Al", 10.01, -10.03, -7.14], ["Al", 7.14, -1.44, -1.39], ["Al", 7.18, -1.43, 1.43], ["Al", 10.02, -7.18, -7.13], ["Al", 7.17, 1.43, 1.42], ["Al", 10.01, -12.98, -1.41], ["Al", 10.02, -10.06, -4.3], ["Al", 10.03, -10.05, 1.45], ["Al", 10.02, -7.19, -4.27], ["Al", 10.03, -7.16, -1.42], ["Al", 10.03, -7.18, 1.43], ["Al", 10.06, -7.14, 4.3], ["Al", 12.88, -12.93, -4.26], ["Al", 10.01, -4.3, -7.13], ["Al", 10.05, -4.32, -4.27], ["Al", 10.02, -4.34, -1.43], ["Al", 10.03, -4.32, 1.44], ["Al", 10.03, -4.31, 4.29], ["Al", 10.05, -1.43, -4.3], ["Al", 10.03, -1.44, 1.46], ["Al", 12.88, -7.18, -7.12], ["Al", 10.03, 1.45, 1.46], ["Al", 12.85, -12.94, -1.41], ["Al", 12.88, -10.07, -4.27], ["Al", 12.92, -10.06, -1.41], ["Al", 12.89, -10.07, 1.44], ["Al", 12.91, -10.07, 4.3], ["Al", 12.88, -7.19, -4.27], ["Al", 12.89, -7.18, -1.42], ["Al", 12.89, -7.19, 1.43], ["Al", 12.87, -7.18, 4.29], ["Al", 12.89, -7.19, 7.13], ["Al", 12.88, -4.31, -7.12], ["Al", 12.89, -4.31, -4.28], ["Al", 12.89, -4.31, -1.42], ["Al", 12.89, -4.31, 1.43], ["Al", 12.88, -4.31, 4.29], ["Al", 15.72, -10.06, -4.27], ["Al", 12.88, -1.42, -4.28], ["Al", 12.91, -1.44, -1.42], ["Al", 12.88, -1.43, 1.43], ["Al", 12.88, -1.45, 4.3], ["Al", 12.88, 1.44, 1.43], ["Al", 15.71, -4.34, -7.13], ["Al", 15.75, -10.03, -1.41], ["Al", 15.75, -10.06, 1.44], ["Al", 1.42, -12.98, 1.43], ["Al", 15.75, -7.18, -4.27], ["Al", 15.75, -7.18, -1.43], ["Al", 1.43, -10.06, -1.45], ["Al", 1.43, -10.1, 4.33], ["Al", 15.75, -4.31, -4.27], ["Al", 15.75, -4.31, -1.42], ["Al", 1.43, -7.18, -1.43], ["Al", 1.4, -7.16, 1.4], ["Al", 15.75, -1.43, -4.25], ["Al", 1.43, -4.32, -4.27], ["Al", 1.43, -4.32, -1.42], ["Al", 1.4, -4.33, 1.42], ["Al", 1.42, -1.44, -1.45], ["Ni", 2.86, -11.51, -8.54], ["Ni", 17.17, -2.87, -8.53], ["Ni", 2.86, -14.37, -5.7], ["Ni", 2.85, -14.39, -2.84], ["Ni", 2.88, -11.51, -5.73], ["Ni", 2.86, -11.5, -2.84], ["Ni", 2.84, -11.5, 0.02], ["Ni", 2.84, -11.5, 2.85], ["Ni", 2.86, -8.61, -8.57], ["Ni", 2.86, -8.62, -5.71], ["Ni", 2.86, -8.63, -2.85], ["Ni", 2.85, -8.65, 0.02], ["Ni", 2.83, -8.65, 2.87], ["Ni", 2.86, -5.74, -8.58], ["Ni", 2.86, -5.75, -5.71], ["Ni", 2.86, -5.75, -2.85], ["Ni", 2.91, -5.74, 0.04], ["Ni", 2.89, -5.75, 2.82], ["Ni", 2.86, -2.88, -5.71], ["Ni", 2.86, -2.88, -2.85], ["Ni", 2.85, -2.86, 0.01], ["Ni", 2.85, -0.02, 0.01], ["Ni", 5.71, -14.35, -5.71], ["Ni", 5.74, -14.36, -2.85], ["Ni", 5.72, -11.51, -5.71], ["Ni", 5.73, -11.51, -2.85], ["Ni", 5.74, -11.51, 0.03], ["Ni", 5.73, -11.51, 2.87], ["Ni", 5.71, -8.6, -8.58], ["Ni", 5.72, -8.63, -5.7], ["Ni", 5.71, -8.63, -2.84], ["Ni", 5.71, -8.62, 0.01], ["Ni", 5.74, -8.62, 2.87], ["Ni", 5.73, -8.61, 5.71], ["Ni", 5.71, -5.75, -8.57], ["Ni", 5.73, -5.75, -5.71], ["Ni", 5.73, -5.75, -2.85], ["Ni", 5.68, -5.75, 0.05], ["Ni", 5.69, -5.75, 2.82], ["Ni", 5.76, -2.87, -5.67], ["Ni", 5.76, -2.87, -2.88], ["Ni", 5.73, -2.87, 0.01], ["Ni", 5.73, -2.87, 2.86], ["Ni", 5.73, 0.0, 0.0], ["Ni", 8.57, -14.37, -2.86], ["Ni", 8.58, -11.52, -5.7], ["Ni", 8.58, -11.5, -2.84], ["Ni", 8.6, -11.48, 0.0], ["Ni", 8.64, -11.49, 2.91], ["Ni", 8.59, -8.62, -5.71], ["Ni", 8.6, -8.64, -2.83], ["Ni", 8.61, -8.63, -0.01], ["Ni", 8.58, -8.6, 2.89], ["Ni", 8.59, -8.61, 5.71], ["Ni", 8.6, -5.74, -8.56], ["Ni", 8.58, -5.75, -5.7], ["Ni", 8.57, -5.75, -2.85], ["Ni", 8.59, -5.75, 0.01], ["Ni", 8.58, -5.76, 2.87], ["Ni", 8.55, -2.88, -5.65], ["Ni", 8.55, -2.89, -2.89], ["Ni", 8.6, -2.88, 0.0], ["Ni", 8.6, -2.87, 2.86], ["Ni", 8.64, 0.0, -0.03], ["Ni", 11.45, -14.38, -2.84], ["Ni", 11.43, -11.5, -5.71], ["Ni", 11.44, -11.48, -2.83], ["Ni", 11.44, -11.49, 0.0], ["Ni", 11.42, -11.5, 2.91], ["Ni", 11.45, -8.62, -5.7], ["Ni", 11.44, -8.64, -2.83], ["Ni", 11.45, -8.64, 0.0], ["Ni", 11.46, -8.62, 2.87], ["Ni", 11.46, -8.62, 5.73], ["Ni", 11.45, -5.74, -8.55], ["Ni", 11.45, -5.75, -5.69], ["Ni", 11.46, -5.75, -2.85], ["Ni", 11.46, -5.75, 0.01], ["Ni", 11.47, -5.74, 2.86], ["Ni", 11.46, -5.74, 5.73], ["Ni", 11.45, -2.88, -5.7], ["Ni", 11.46, -2.87, -2.85], ["Ni", 11.45, -2.87, 0.0], ["Ni", 11.46, -2.88, 2.86], ["Ni", 11.42, 0.01, -0.03], ["Ni", 11.45, 0.0, 2.86], ["Ni", 14.33, -14.36, -2.82], ["Ni", 14.33, -11.52, -2.82], ["Ni", 14.33, -11.52, 0.01], ["Ni", 14.31, -11.51, 2.87], ["Ni", 14.31, -8.62, -5.69], ["Ni", 14.31, -8.62, -2.85], ["Ni", 14.32, -8.62, 0.01], ["Ni", 14.33, -8.62, 2.87], ["Ni", 14.33, -8.62, 5.71], ["Ni", 14.31, -5.75, -5.69], ["Ni", 14.32, -5.75, -2.85], ["Ni", 14.32, -5.74, 0.01], ["Ni", 14.33, -5.76, 2.87], ["Ni", 14.35, -5.75, 5.73], ["Ni", 14.33, -2.85, -5.71], ["Ni", 14.32, -2.87, -2.85], ["Ni", 14.32, -2.87, 0.02], ["Ni", 14.31, -2.87, 2.85], ["Ni", 14.31, 0.0, 0.01], ["Ni", 14.32, 0.01, 2.87], ["Ge", 4.29, -7.26, 1.43], ["Ge", 4.29, -4.25, 1.43], ["Ge", 7.16, -12.93, -4.27], ["Ge", 7.15, -7.17, 4.29], ["Ge", 7.15, -4.38, -4.28], ["Ge", 7.18, -12.87, 1.45], ["Ge", 10.02, -10.06, -1.42], ["Ge", 10.03, -9.99, 4.31], ["Ge", 10.02, -1.51, -1.43], ["Ge", 15.75, -12.93, -1.41], ["Ge", 1.42, -10.08, 1.43], ["Ge", 4.29, -12.93, -7.13], ["Ge", 4.28, -7.18, -9.99]]}, "notes_on_the_results": {"doubts": ["The perfect crystal should give zero, but gives 0.32 µΩ·cm in PBEsol, as the fit can take low transitions between a crystal's own bands for scattering. This value may be too high by about as much."]}, "run_times": ["relaxations with the learned potential PET-MAD, and not DFT, 4 runs (212 atoms): 23 to 35 s each on 4 vCPUs (AMD EPYC).", "PBEsol test for moments, in VASP, 4 runs (212 atoms): 1,186 to 1,878 s each on 32 vCPUs (AMD EPYC, Intel Xeon).", "PBEsol relaxation, in VASP, 4 runs (212 atoms): 535 to 3,296 s each on 32 vCPUs (AMD EPYC).", "r²SCAN single point with optical matrix elements, in VASP, 6 runs (212 atoms): 1,852 to 4,125 s each on 32 vCPUs (AMD EPYC, Intel Xeon).", "PBEsol single point with optical matrix elements, in VASP, 6 runs (212 atoms): 1,692 to 2,265 s each on 32 vCPUs (AMD EPYC, Intel Xeon).", "LDA single point with optical matrix elements, in VASP, 6 runs (212 atoms): 1,559 to 3,003 s each on 32 vCPUs (AMD EPYC, Intel Xeon)."]}